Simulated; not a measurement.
{"formula": "NaTlNiCl6", "space_group": "P-31c", "property": "band gap", "method": {"name": "HSE06, without phonons or spin–orbit coupling, but for the values that name the coupling", "program": "dft", "known_error": "In our tests on 44 magnetic insulators of 3d metals, HSE06 missed the measured gap, mostly an edge of absorption, by 0.7 eV on average, and was usually too wide."}, "notes": ["Excitations within a partly filled d shell can absorb light far below this gap.", "That is with the moments along c, and is only an estimate, since a magnet's band edges may be other states in the two methods.", "The remaining notes are on the crystal's structure and ground state.", "r²SCAN+U+rVV10 can choose the wrong magnetic order, or give one to a crystal that really has none."], "caution": "The crystal's structure or ground state is in some doubt; see the notes after the results.", "values": {"band_gap_eV": 3.51, "gap_type": "direct", "valence_top_at": "Γ", "conduction_bottom_at": "Γ", "least_direct_gap_eV": 3.51, "band_gap_with_spin_orbit_eV": 3.5, "sizes_of_the_largest_moments_within_atomic_spheres_μB": {"Ni": 1.7}}, "structure": {"cell": {"a": 6.414, "c": 12.013}, "sites": [["Na", "2b", 0, 0, 0], ["Tl", "2c", "1/3", "2/3", 0.25], ["Ni", "2d", "2/3", "1/3", 0.25], ["Cl", "12i", 0.0226, 0.3677, 0.6324]], "relaxed_in": "r²SCAN+U+rVV10 (U = 2.4 eV on Ni)", "starting_structure": "a calculated one from the Alexandria database"}, "ground_state": {"method": "r²SCAN+U+rVV10", "program": "dft", "energy_above_hull_meV_per_atom": 2, "band_gap_eV": 2.72, "band_gap_with_spin_orbit_eV": 2.71, "magnetic_order": "ferromagnetic", "kind_of_order_is_decided_in_this_method": false}, "notes_on_the_results": {"notes": ["Both edges belong to the majority spin.", "The gap with spin–orbit coupling is HSE06's, less the 0.01 eV that the coupling takes from the gap in r²SCAN+U+rVV10 on this structure.", "The remaining notes are on the crystal's structure and ground state.", "The magnetic order is undecided, since the lowest states are too close to rank with confidence."]}, "run_times": {"this_property": ["HSE06 single point with band energies (18 atoms, 32 k-points, bands at 3 k-points, spin-polarised): 86 s on 16 vCPUs (Intel Xeon)."]}}